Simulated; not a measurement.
{"formula": "Pb5Cu(SeO3)4Cl4", "space_group": "C2/c", "property": "altermagnetism and spin splitting", "method": {"name": "r²SCAN+U (U = 3 eV on Cu)", "program": "dft", "known_error": "Its classing of a given order agreed with a second analysis for all 137 antiferromagnets in our tests, so it is as sure as the calculated order and structure."}, "notes": ["In the calculated order, spins are opposed in all of the Cu–Cu pairs at 5.45 Å and in none at 7.09 Å. The real crystal's pattern can be another.", "The values leave out spin–orbit coupling.", "The remaining notes are on the crystal's structure and ground state.", "In our tests on ten oxides and oxychlorides of divalent Cu, the gap in r²SCAN with a U missed measured ones by 0.4 eV on average, and was from 1.0 too narrow to 0.4 too wide.", "r²SCAN+U can choose the wrong magnetic order, or give one to a crystal that really has none.", "Where Cu is beyond divalent, the gap and the moments can be false: r²SCAN with a U gave both to LaCuO₃, whose films are paramagnetic metals (Wang et al., arXiv:2504.07369, 2025)."], "values": {"is_altermagnet": false, "largest_spin_moment_within_a_sphere_μB": 0.73, "best_other_order_less_best_altermagnet_meV_per_magnetic_atom": -8.9}, "structure": {"cell": {"a": 24.915, "b": 5.452, "c": 14.184, "beta": 102.11}, "sites": [["Pb", "4e", 0, 0.0643, 0.25], ["Pb", "8f", 0.1082, 0.4327, 0.6772], ["Pb", "8f", 0.2311, 0.016, 0.1309], ["Cu", "4a", 0, 0, 0], ["Se", "8f", 0.0444, 0.4873, 0.917], ["Se", "8f", 0.1654, 0.0093, 0.3256], ["Cl", "8f", 0.1096, 0.021, 0.5384], ["Cl", "8f", 0.2065, 0.4972, 0.0383], ["O", "8f", -0.0003, 0.2402, 0.8913], ["O", "8f", 0.0056, 0.2871, 0.0888], ["O", "8f", 0.0618, 0.4569, 0.3108], ["O", "8f", 0.1006, 0.0497, 0.7647], ["O", "8f", 0.1857, 0.2528, 0.2658], ["O", "8f", 0.1959, 0.2233, 0.7712]], "relaxed_in": "r²SCAN+U (U = 3 eV on Cu)", "starting_structure": "a measured one from the Crystallography Open Database"}, "ground_state": {"method": "r²SCAN+U", "program": "dft", "energy_above_hull_meV_per_atom": 0, "magnetic_order": "antiferromagnetic"}, "notes_on_the_results": {"notes": ["It isn't an altermagnet, since a translation takes one spin's atoms to the other's, which makes the two spins' bands the same at every k-point. Of the orders that were searched, the best altermagnet lies 8.9 meV per Cu higher. That compares the best order of each sort on the structure and k-points of the search's rougher runs, and so leaves out what each gains by relaxing."]}}